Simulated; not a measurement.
{"formula": "Cs2SrPbSb2", "space_group": "Ibam", "property": "electric field gradients and quadrupole couplings", "method": {"name": "r²SCAN+rVV10", "program": "dft", "known_error": "In our tests on 74 crystals, 83 quadrupole couplings of various elements lay typically 10% from the measured ones, and within 25% four times in five, though small ones can be far off."}, "notes": ["The gradients are for atoms at rest. Vzz is the tensor's principal value of largest size. A coupling is the size of eQVzz/h, for the isotope's tabulated quadrupole moment Q (Stone, IAEA, INDC(NDS)-0833, 2021).", "Spin–orbit coupling is left out, which can move the gradients at and beside Pb and Sb. In our tests it moved some heavy elements' by next to nothing, and Bi's in Bi₂Se₃ by over half.", "We haven't compared a gradient at Pb with measurement, so the known error doesn't cover it.", "The remaining notes are on the crystal's structure and ground state.", "Without spin–orbit coupling, a narrow gap in r²SCAN+rVV10 of a compound of Sb, Te, Hg or Tl can be too wide as well as too narrow.", "With spin–orbit coupling a gap in r²SCAN+rVV10 is usually too narrow, so it needn't be nearer the real one than the gap without."], "caution": "Some of these results are doubtful; see the notes after them.", "structure": {"cell": {"a": 7.695, "b": 17.694, "c": 7.882}, "sites": [["Cs", "8j", 0.2298, 0.32, 0], ["Sr", "4a", 0, 0, 0.25], ["Pb", "4b", 0.5, 0, 0.25], ["Sb", "8j", 0.2454, 0.6002, 0]], "relaxed_in": "r²SCAN+rVV10", "starting_structure": "a calculated one from the Alexandria database"}, "values": {"sites": {"Cs": {"Vzz_1e21_V_per_m2": -3.3, "asymmetry": 0.86, "isotope": "133Cs", "quadrupole_coupling_size_MHz": 0.273, "highest_NQR_line_MHz": 0.054}, "Sr": {"Vzz_1e21_V_per_m2": 3.15, "asymmetry": 0.38, "isotope": "87Sr", "quadrupole_coupling_size_MHz": 23.2, "highest_NQR_line_MHz": 3.82}, "Pb": {"Vzz_1e21_V_per_m2": -8.9, "asymmetry": 0.22}, "Sb": {"Vzz_1e21_V_per_m2": -17.8, "asymmetry": 0.97, "isotope": "121Sb", "quadrupole_coupling_size_MHz": 233, "highest_NQR_line_MHz": 62.1}}}, "ground_state": {"method": "r²SCAN+rVV10", "program": "dft", "energy_above_hull_meV_per_atom": 42, "magnetic_order": "none"}, "notes_on_the_results": {"notes": ["By Löwdin's projections, Sb's p orbital along the axis of Vzz holds 1.41 electrons, and the two across it 1.20 each on average. These counts move charge from anions to cations, so they compare only between sites with like neighbours, and to about 0.03 electron. In our tests such counts followed large changes of a gradient, but not always those of about 10%.", "Where the asymmetry is near 1, Vzz's sign and axis say little."]}, "run_times": {"this_property": ["r²SCAN+rVV10 single point with electric field gradients (12 atoms, 75 k-points): 47 s on 4 vCPUs (Intel Xeon).", "r²SCAN+rVV10 single point (12 atoms, 75 k-points): 57 s on 4 vCPUs (Intel Xeon).", "Together these used 6.9 vCPU-minutes."]}}